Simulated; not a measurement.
{"formula": "C6H5CuN4O2S", "space_group": "P2_1/c", "property": "effective masses", "method": {"name": "r²SCAN+rVV10 without spin–orbit coupling or phonons, as the bare bands' conductivity masses, averaged over each edge's carriers at 300 K", "program": "The DFT code and BoltzTraP2 26.3.1"}, "notes": ["A carrier's mass is the harmonic mean over directions.", "The distance to the next band is the least at one k-point, among the states within 0.1 eV of the edge.", "Values are capped at 50 mₑ. A heavier mass is only rough, and the interpolation's noise can make it far too light.", "Coordinates of k are in the reciprocal axes of the conventional cell.", "The remaining notes are on the crystal's structure and ground state.", "r²SCAN+rVV10 puts Cu's and Ag's filled d levels too high, so such a compound's gap is typically 0.6 to 1.1 eV too narrow, and can close."], "caution": "Some of these results are doubtful; see the notes after them.", "structure": {"cell": {"a": 5.901, "b": 13.992, "c": 10.413, "beta": 108.67}, "sites": [["Cu", "4e", 0.0736, 0.0694, 0.4355], ["C", "4e", 0.0113, 0.2225, 0.8827], ["C", "4e", 0.0792, 0.6298, 0.6097], ["C", "4e", 0.2076, 0.7154, 0.9877], ["C", "4e", 0.2394, 0.6161, 0.5415], ["C", "4e", 0.3037, 0.6955, 0.479], ["C", "4e", 0.5001, 0.5145, 0.1538], ["O", "4e", 0.4164, 0.1107, 0.0825], ["O", "4e", 0.5012, 0.7452, 0.8391], ["N", "4e", 0.0538, 0.7012, 0.0555], ["N", "4e", 0.1651, 0.2393, 0.8153], ["N", "4e", 0.3221, 0.0422, 0.3606], ["N", "4e", 0.4723, 0.6863, 0.4073], ["H", "4e", 0.0205, 0.5707, 0.6583], ["H", "4e", 0.2249, 0.1862, 0.7687], ["H", "4e", 0.2255, 0.1938, 0.3086], ["H", "4e", 0.2583, 0.6538, 0.9399], ["H", "4e", 0.3146, 0.5465, 0.5347], ["S", "4e", 0.2503, 0.0259, 0.6716]], "relaxed_in": "r²SCAN+rVV10", "starting_structure": "a measured one from the Crystallography Open Database"}, "values": {"electron_mass_mₑ": 5.0, "electron_masses_by_direction_mₑ": {"at 15° from a": 2.4, "at 15° from the normal to the ab plane": 7.5, "along b": 21}, "electron_density_of_states_mass_mₑ": 6.3, "effective_density_of_conduction_states_at_300_K_per_cm3": 3.9e+20, "conduction_bottom_at": "near k = (0.07, 0.05, −0.51)", "distance_to_the_next_conduction_band_eV": 0.0, "hole_mass_mₑ": 6.8, "hole_masses_by_direction_mₑ": {"along a": 2.4, "along b": "over 50", "normal to the ab plane": "over 50"}, "hole_density_of_states_mass_mₑ": 9.0, "effective_density_of_valence_states_at_300_K_per_cm3": 6.8e+20, "valence_top_at": "zone-boundary point k = (0.5, 0, 0)", "distance_to_the_next_valence_band_eV": 0.0}, "ground_state": {"method": "r²SCAN+rVV10", "program": "dft", "energy_above_hull_meV_per_atom": 360, "magnetic_order": "none"}, "notes_on_the_results": {"notes": ["Holes, whose edge lies at the zone-boundary point k = (0.5, 0, 0): 2.41 mₑ along a, 64 along b and 130 normal to the ab plane, with a harmonic mean of 6.84. Their density-of-states mass, with all bands and valleys, is 9.01 mₑ. At the edge's own wavevector, the next band lies 0.03 eV lower. Among the states within 0.1 eV of the edge, that vertical distance falls to zero.", "The gap of these bands, 1.03 eV, is well under HSE06's with spin–orbit coupling, 2.12, so their edges may be other states than the real ones, or have other shapes.", "The remaining notes are on the crystal's structure and ground state.", "Its volume ends 8% smaller than in the measured structure from which it began. The calculation leaves out thermal and zero-point expansion."], "on_the_method": {"known_error": "We have no test on bands as narrow as its electrons' and holes', whose masses depend strongly on the functional, and whose real carriers often hop as small polarons."}}, "run_times": {"this_property": ["r²SCAN+rVV10 single point with band energies, 6 runs (76 atoms, 12 k-points): from 11 s (bands at 1 k-point) to 1.9 min (bands at 320 k-points) on 16 vCPUs (AMD EPYC), summing to 6.8 min.", "BoltzTraP2, band interpolation and Boltzmann transport (76 atoms, 10 bands, 378 irreducible k-points): 5 s on 4 vCPUs (AMD EPYC).", "Together these used 1.8 vCPU-hours."]}}